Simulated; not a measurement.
{"title": "Selective deposition: Ru(tmm)(CO)₃ [tricarbonyl(trimethylenemethane)ruthenium] on a layer of the inhibitor Si(nPr)(OMe)₃ [trimethoxy(propyl)silane] on amorphous HfO₂ with 6.7 OH per nm²", "layer": {"each_molecule_binds_by": "Si(nPr)(OMe)₃ + H* → SiC₅H₁₃O₂* + CH₄O", "molecules_in_the_full_cell": 3, "molecules_per_nm2": 2.5, "note": "The layer is taken as given here, whether or not it would form and last at a process's temperature."}, "notation": "A star marks what is bound to the surface, and an inhibitor's group is written as its formula in square brackets.", "series": [{"series": "Selective deposition: Ru(tmm)(CO)₃ [tricarbonyl(trimethylenemethane)ruthenium] on a layer of Si(nPr)(OMe)₃ [trimethoxy(propyl)silane] on each surface", "what_changes": "the surface"}, {"series": "Selective deposition: each precursor on a layer of Si(nPr)(OMe)₃ [trimethoxy(propyl)silane] on amorphous HfO₂ with 6.7 OH per nm²", "what_changes": "the precursor"}, {"series": "Selective deposition: Ru(tmm)(CO)₃ [tricarbonyl(trimethylenemethane)ruthenium] on a layer of each inhibitor on amorphous HfO₂ with 6.7 OH per nm²", "what_changes": "the inhibitor"}], "method": {"slab": "The slab was cut from a glass that the learned potential PET-MAD-S 1.6 quenched from the melt, and that r²SCAN+rVV10 relaxed to zero stress. Its lower part is held, and carries three split water molecules. That potential placed the water, and annealed the slab, and r²SCAN+rVV10 then chose among several forms. Learned potentials proposed the layer's packing. For this record DFT relaxed all but the 49 held atoms of the slab's 165 (Hf₂₈Si₃C₁₅H₅₀O₆₉), in a periodic cell of 11.05 by 10.82 Å at 92° (1.19 nm²) that is 35 Å high. Those atoms and that height are the full layer's.", "dft": "Plane-wave PAW DFT, with a cutoff of 540 eV (around which the plane waves fade out), the Γ point alone, Gaussian smearing of 0.01 eV and a dipole correction. Each gas is one molecule in a box, at the same cutoff. Structures were converged on r²SCAN+rVV10's own forces, to 0.05 eV/Å, or at worst 0.1, unless a doubt says otherwise, by our optimiser, in which a learned potential only chooses the next point. Each energy is then a single point with a search for lower electronic states, magnetic ones included. The values in HSE06-D3(BJ), optB88-vdW, rev-vdW-DF2 and ωB97M-V are such single points on r²SCAN+rVV10's structures, and not those methods' own minima or saddles.", "search": "The structures were proposed by the potential PET-MAD (PET-MAD-S 1.6, learned from r²SCAN without spin), with D3(BJ) added. For binding, the whole precursor was dropped on the layer from up to 32 starts, and the lowest were briefly annealed with the layer. A reaction's own start counts as bound too, unless the potential's way in to it has a hump that would hinder it. A lower start behind such a hump is noted, or listed as a reaction if it binds by over 1.8 eV. Each search's energies count from the lowest, in DFT, of a few forms of the layer alone, among them any lower one that it had itself made. These reactions were searched, unless a note says otherwise: the sort that is fastest on the clean face and up to two others, at the roomiest places that the layer leaves, and the likeliest of a few sorts of attack on the inhibitor. For each, the precursor was lowered into the layer from up to 32 starts, held with its bonds half made, and annealed. The lowest structures were climbed to saddles, or scanned along those bonds. Where the top was low, the precursor was also drawn back out by stages, to look for a higher point on its way in. DFT then converged the best path's top and its products, but didn't follow the path between them. A saddle has a negative curvature in DFT along the reacting bonds, and may have soft unstable motions besides. Where none was reached, the top is a structure that springs held, without the springs' energy, which can lie above or below the true saddle. Where the way in has a top too, the values are for the one whose free energy at 500 K is estimated to be higher, and each rate takes whichever is higher by its own method and temperature. One search or more was repeated with springs that keep the face's reacting atoms or the attacked inhibitor in place, as its first path had strayed. That can also bar a real path, such as one that pulls an atom out of the face. A second learned potential also annealed some of the best structures, and its structure is used where DFT found that clearly lower. A lower pose or path, or another reaction altogether, may exist.", "states": "All of these are r²SCAN+rVV10's, unless a key names another method. An atom's number is its place in the cell, and a bonded neighbour is any atom within about 1.3 times the sum of the covalent radii, which at a saddle can be a mere contact. Energies count from the surface before the step, with any arriving gas far away. A slab's gap and edges are those of the whole thin slab at its k-points, surface states and underside included, so they aren't the material's own. The dipole is the whole cell's, and is positive where its positive end is on top. The room above a site is the mean distance to the inhibitors' nearest heavy atom from points 1.5, 3 and 4.5 Å above it, each counted up to 6 Å. Positions are those of the precursor and the atoms that hold it, with the vacuum along +z.", "rates": "Rates are by transition-state theory, from each named method's energies on r²SCAN+rVV10's structures, with a value for each temperature. The spread is the range of the methods' logarithms. rev-vdW-DF2 and optB88-vdW are close kin, so their agreement shows little. Gases are ideal, with their translation, rigid rotation, symmetry number and spin. Calculated vibrations are r²SCAN+rVV10's harmonic ones, of the whole molecule and of the surface's light atoms that it engages. A small imaginary one counts as real, and any under 50 cm⁻¹ is raised to that. Estimated vibrations come from a rule of ours, which turns a gas's rigid motions into soft vibrations and is fitted to calculated ones, so their prefactors are only typical ones. On 919 calculated states, most of them outside that fit, it misses the free energy's thermal part by 12% on average (about 13-fold in a rate at 280 °C), and by far more with bulky ligands, so it's shifted to match a like calculated state where there is one. For a bulky precursor that is bonded or reacting on an insulator's layer, that shift instead comes from fits of ours to how tightly its structure is held, made on about 4,000 calculated states. With each face left out in turn, they miss those states' thermal part by 5% on average (about threefold in a rate at 250 °C). They're less sure in the most crowded states, and at a top that is no saddle. Every site is taken to cover 0.2 nm², to match the calculated one, to ignore its neighbours and to trap each molecule that strikes it while it's empty. Desorption follows from that by detailed balance. “At once” marks a constant over kT/h, about 10¹³ s⁻¹, where this theory fails and no spread is given. A reaction's rate is how fast an unreacted site is converted for good, if that were its only reaction. A product can fall back until its by-product leaves, or until a further step uses it up, which is assumed to take a second. Only the time that a site spends unreacted is counted, so a rate can exceed that step's. The rate includes the wait for a molecule, so it can't exceed the collisions, and methods that all reach that limit may still differ on the barrier. Tunnelling, other conformers and a weakly bound molecule's free gliding are left out, so the spread isn't the whole error. These are single steps on an ideal face, and not rates of growth."}, "known_errors": ["This method's transition states missed our check against measurements: r²SCAN+rVV10 put 18 of 19, mostly of small molecules on silicon and metals, lower against the gas than experiments do, and was off by 0.38 eV on average (76% of their mean size, or 3.7 decades in a rate at 250 °C), and rev-vdW-DF2 by 0.30 eV (59%). A second check judged r²SCAN+rVV10's mean errors by pass marks that we fixed beforehand. Its measurements are mostly of small molecules, and its desorptions mostly of weakly bound ones, near 200 K. The 55 free-energy barriers to desorption from metals were 22% off, mostly too high, which passes, but is no better than guessing one value for all (rev-vdW-DF2 was 30% off, mostly too low, and misses). Without Au and Ag r²SCAN+rVV10's error is 32%, which would miss. The 31 on bare oxides and graphite were 18% off, which passes (rev-vdW-DF2 was 29% off, and misses). The 20 prefactors of desorption were 1.5 decades off, mostly too high, which only just passes, but is no better than guessing one value for all. The 16 free-energy barriers to a first reaction on metals were 26% off, mostly too low, which misses (rev-vdW-DF2 was 26% off, mostly too low, and misses). The 14 free-energy barriers to a layer's decomposition on metals were 51% off, mostly too high, which misses, and is no better than guessing one value for all (rev-vdW-DF2 was 50% off, and misses). The worst was four times too high, in a perfect layer that left its fragments no free site, and 3 more layers gave no value. The 10 chances that a precursor reacts at a collision were 4.2 decades off, too high in 8, which misses, and is no better than guessing one value for all (rev-vdW-DF2 was 4.0 decades off, too high in 8, and misses). About half of those references are our estimates from the dose that saturates a face, whereas the calculation is for its best site. The 12 chances that H₂ or CH₄ reacts at a collision with a metal were 1.6 decades off, too high in 12, which passes (rev-vdW-DF2 was 1.0 decades off, too high in 10, and passes). The 43 full layers' densities were 27% off, which misses. On metals the outcome was right for 42 of 43 molecules that react on heating, and 18 of 27 that leave whole, which misses. Another 5 of its slowest cases hadn't ended. No rate was checked for a precursor of Mo, Ru or Hf, on a native oxide, or for any precursor on a layer.", "The layer is one packing in a small periodic cell, on an ideal slab, and a missing molecule repeats in every cell. A real layer has a range of gaps, and boundaries and dirt, and can spread aside to make room. A co-reactant can also change it, as by hydrolysing a silane's remaining ligands. So these numbers don't say whether a real film grows. No barrier in a layer has been checked against a measurement.", "Forty cases on layers were searched again, from another seed and with twice the effort. In r²SCAN+rVV10, 76 bound states moved by 0.06 eV on average (5% of the binding), and three were lower by 0.2 to 0.9 eV. 126 reactions' tops moved by 0.15 eV (13% of their mean distance from the gas's level): 12 were lower by 0.2 to 1.3 eV, and 14 higher by 0.2 to 1.0. So the fastest rate at 250 °C moved over a hundredfold on 17 of 75 faces. Both searches share their potentials and their rules for sites, and can miss the same path.", "Outside the rates, energies are electronic ones, extrapolated to no smearing, with no zero-point, thermal or entropy terms and no spin–orbit coupling. They hold for this slab and coverage, and the slab's size wasn't varied for this case.", "These are calculated steps on ideal slabs, and no forecast of whether or where a film grows, even where the methods agree. A rule that we built on such steps called 22 of 50 published cases of selective deposition rightly (44%), where always saying “no selectivity” gets 25."], "doubts": ["This is one patch of 1.2 nm² of one glass, whose sites differ from each other and from other patches'."], "on_the_full_layer": {"the_layer_alone": {"room_above_the_roomiest_site_Å": 3.0, "gap_eV": {"r²SCAN+rVV10": 4.29, "HSE06-D3(BJ)": 4.88}, "band_edges_from_the_vacuum_eV": {"r²SCAN+rVV10": {"highest_filled": -4.86, "lowest_empty": -0.58}, "HSE06-D3(BJ)": {"highest_filled": -5.52, "lowest_empty": -0.64}}, "dipole_e_Å": 0.98}, "binding": {"value": {"quantity": "adsorption energy of the whole precursor, which is negative where it binds", "eV": {"r²SCAN+rVV10": -0.54, "HSE06-D3(BJ)": -0.51, "optB88-vdW": -0.67, "rev-vdW-DF2": -0.43, "ωB97M-V": -0.59}, "agreement": "The slab's 5 methods with dispersion agree on the sign, and span 0.24 eV, or 44% of r²SCAN+rVV10's value."}, "held_by": "no bond or hydrogen bond, going by distances", "shortest_distances_Å": {"its H to an inhibitor's O": 2.36}, "height_of_its_Ru_above_the_undisturbed_layer's_highest_heavy_atom_Å": 1.5, "bader_charge_of_the_bound_molecule_e": -0.01}, "reactions": [{"sort": "loss of its CO to the gas", "equation": "Ru(tmm)(CO)₃ → Ru(tmm)(CO)₂* + CO"}, {"sort": "addition of the face's O–H to its tmm ligand and its Ru", "equation": "O–H* + Ru(tmm)(CO)₃ → O–Ru(CO)₃(tmm·H)*"}, {"sort": "an attack at a lone pair of the inhibitor's O", "equation": "[C₅H₁₃O₂Si]* + Ru(tmm)(CO)₃ → [C₅H₁₃O₂Si]Ru(tmm)(CO)₂* + CO", "outcome": "DFT converged a saddle, which in the learned potential leads from the whole precursor to the products. On the way in between the inhibitors, the potential found no hump that lay above both its own top of the reaction and a level 1.1 eV under the gas.", "doubts": ["Its by-product was started where a simple model of dispersion holds it well, so it may bind more strongly elsewhere on the surface."], "values": [{"quantity": "energy of the saddle, from the layer and the gas apart", "eV": {"r²SCAN+rVV10": 1.32, "HSE06-D3(BJ)": 1.37, "optB88-vdW": 1.07, "rev-vdW-DF2": 1.42, "ωB97M-V": 1.08}, "agreement": "The slab's 5 methods with dispersion agree on the sign, and span 0.35 eV, or 27% of r²SCAN+rVV10's value."}, {"quantity": "barrier, from the bound precursor to the saddle", "eV": {"r²SCAN+rVV10": 1.86, "HSE06-D3(BJ)": 1.89, "optB88-vdW": 1.74, "rev-vdW-DF2": 1.85, "ωB97M-V": 1.67}, "agreement": "The slab's 5 methods with dispersion span 0.22 eV, or 12% of r²SCAN+rVV10's value."}, {"quantity": "reaction energy with all the products on the surface, from the layer and the gas apart", "eV": {"r²SCAN+rVV10": 1.01, "HSE06-D3(BJ)": 1.0, "optB88-vdW": 0.76, "rev-vdW-DF2": 1.12, "ωB97M-V": 0.62}, "agreement": "The slab's 5 methods with dispersion agree on the sign, and span 0.50 eV, or 50% of r²SCAN+rVV10's value."}, {"quantity": "reaction energy with its last product in the gas, from the layer and the gas apart", "eV": {"r²SCAN+rVV10": 1.2, "HSE06-D3(BJ)": 1.19, "optB88-vdW": 1.01, "rev-vdW-DF2": 1.3, "ωB97M-V": 0.82}, "agreement": "The slab's 5 methods with dispersion agree on the sign, and span 0.48 eV, or 40% of r²SCAN+rVV10's value."}], "states": [{"state": "the reaction's top", "energy_eV": 1.32, "lengths_Å": {"Ru166–O136": 2.74, "Ru166–C177": 2.77}, "height_of_its_Ru_above_the_undisturbed_layer's_highest_heavy_atom_Å": 0.4, "bonded_neighbours_Å": {"O136": "C135 1.43, Si124 1.67", "Ru166": "C181 1.88, C179 1.88, C168 2.08, C170 2.13, C169 2.28, C167 2.30", "C177": "O178 1.13"}, "bader_charges_e": {"O136": -1.39, "Ru166": 0.88, "C177": 1.14}, "gap_eV": {"r²SCAN+rVV10": 3.0, "HSE06-D3(BJ)": 3.94}, "dipole_e_Å": 0.45}, {"state": "the products on the surface", "energy_eV": 1.01, "lengths_Å": {"Ru166–O136": 2.31, "Ru166–C177": 5.41}, "height_of_its_Ru_above_the_undisturbed_layer's_highest_heavy_atom_Å": -0.1, "bonded_neighbours_Å": {"O136": "C135 1.44, Si124 1.68, Ru166 2.31", "Ru166": "C179 1.87, C181 1.88, C168 2.07, C170 2.15, C167 2.27, C169 2.28, O136 2.31", "C177": "O178 1.13"}, "bader_charges_e": {"O136": -1.38, "Ru166": 0.91, "C177": 1.21}, "gap_eV": {"r²SCAN+rVV10": 3.7, "HSE06-D3(BJ)": 4.67}, "dipole_e_Å": 0.27}, {"state": "the surface without what leaves", "energy_eV": 1.2, "lengths_Å": {"Ru166–O136": 2.31}, "height_of_its_Ru_above_the_undisturbed_layer's_highest_heavy_atom_Å": -0.1, "bonded_neighbours_Å": {"O136": "C135 1.44, Si124 1.68, Ru166 2.31", "Ru166": "C179 1.87, C181 1.88, C168 2.07, C170 2.15, C167 2.26, C169 2.28, O136 2.31"}, "bader_charges_e": {"O136": -1.38, "Ru166": 0.91}, "gap_eV": {"r²SCAN+rVV10": 3.72, "HSE06-D3(BJ)": 4.69}, "dipole_e_Å": 0.26}], "positions_Å": {"the reaction's top": "Si124 6.51 6.09 19.05; C135 8.04 3.93 19.20; O136 7.41 4.99 19.91; Ru166 7.43 4.33 22.57; C167 9.20 2.96 23.10; C168 7.90 2.43 23.26; C169 7.16 2.12 22.08; C170 7.11 3.09 24.27; H171 9.75 3.29 23.98; H172 9.79 2.67 22.24; H173 6.14 1.77 22.19; H174 7.71 1.77 21.21; H175 6.08 2.79 24.41; H176 7.61 3.44 25.17; C177 9.81 5.33 21.56; O178 10.66 5.84 22.10; C179 7.91 5.81 23.62; O180 8.16 6.63 24.40; C181 5.65 4.88 22.38; O182 4.53 5.18 22.39"}}], "rates": {"celsius": [150, 250, 350], "gas_pressure_Pa": 10, "log10_collisions_with_a_site_per_second": [4.2, 4.2, 4.1], "the_whole_molecule": {"vibrations": "estimated", "entropy_of_adsorption_J_per_mol_K_at_250_C_and_1_bar": -184, "desorption": {"log10_rate_constant_per_second": {"r²SCAN+rVV10": [12.4, "at once", "at once"], "rev-vdW-DF2": ["at once", "at once", "at once"], "optB88-vdW": [10.9, 12.2, 13.0], "HSE06-D3(BJ)": [12.8, "at once", "at once"], "ωB97M-V": [11.9, 13.0, "at once"]}}, "log10_share_of_sites_taken_if_it_did_not_react": {"r²SCAN+rVV10": [-8.2, -9.3, -9.9], "rev-vdW-DF2": [-9.5, -10.3, -10.8], "optB88-vdW": [-6.7, -8.0, -8.9], "HSE06-D3(BJ)": [-8.6, -9.5, -10.2], "ωB97M-V": [-7.7, -8.8, -9.6], "spread": [2.8, 2.3, 1.9]}}, "reactions": [{"equation": "Ru(tmm)(CO)₃ → Ru(tmm)(CO)₂* + CO"}, {"equation": "O–H* + Ru(tmm)(CO)₃ → O–Ru(CO)₃(tmm·H)*"}, {"equation": "[C₅H₁₃O₂Si]* + Ru(tmm)(CO)₃ → [C₅H₁₃O₂Si]Ru(tmm)(CO)₂* + CO, where the inhibitor's group is in square brackets", "vibrations": "estimated", "over_its_transition_state_from_the_bound_molecule": {"log10_prefactor_per_second_at_250_C": 13.1, "arrhenius_activation_energy_eV_at_250_C": {"r²SCAN+rVV10": 1.82, "rev-vdW-DF2": 1.82, "optB88-vdW": 1.7, "HSE06-D3(BJ)": 1.85, "ωB97M-V": 1.64}, "log10_rate_constant_per_second": {"r²SCAN+rVV10": [-8.6, -4.4, -1.6], "rev-vdW-DF2": [-8.5, -4.4, -1.6], "optB88-vdW": [-7.1, -3.3, -0.6], "HSE06-D3(BJ)": [-8.9, -4.7, -1.8], "ωB97M-V": [-6.3, -2.6, -0.1], "spread": [2.6, 2.1, 1.7]}}, "log10_reverse_rate_constant_per_second": {"r²SCAN+rVV10": [8.8, 9.5, 9.9], "rev-vdW-DF2": [9.0, 9.6, 10.0], "optB88-vdW": [8.8, 9.5, 9.9], "HSE06-D3(BJ)": [8.0, 8.8, 9.4], "ωB97M-V": [7.0, 8.0, 8.7], "spread": [2.0, 1.6, 1.3]}, "desorption_of_its_by_product": "at once", "log10_chance_that_a_colliding_molecule_reacts_before_it_leaves": {"r²SCAN+rVV10": [-21.0, -17.9, -15.7], "rev-vdW-DF2": [-22.2, -18.8, -16.5], "optB88-vdW": [-18.0, -15.4, -13.7], "HSE06-D3(BJ)": [-21.7, -18.4, -16.1], "ωB97M-V": [-18.2, -15.6, -13.8], "spread": [4.2, 3.4, 2.8]}, "log10_rate_per_site_per_second_if_it_were_the_only_reaction": {"r²SCAN+rVV10": [-16.8, -13.7, -11.6], "rev-vdW-DF2": [-18.0, -14.7, -12.4], "optB88-vdW": [-13.8, -11.3, -9.5], "HSE06-D3(BJ)": [-17.5, -14.2, -12.0], "ωB97M-V": [-14.0, -11.4, -9.7], "spread": [4.2, 3.4, 2.9]}}]}}, "on_the_layer_with_one_molecule_missing": {"the_layer_alone": {"room_above_the_roomiest_site_Å": 4.0, "gap_eV": {"r²SCAN+rVV10": 4.29, "HSE06-D3(BJ)": 5.03}, "band_edges_from_the_vacuum_eV": {"r²SCAN+rVV10": {"highest_filled": -4.99, "lowest_empty": -0.7}, "HSE06-D3(BJ)": {"highest_filled": -5.66, "lowest_empty": -0.63}}, "dipole_e_Å": 0.9}, "binding": {"value": {"quantity": "adsorption energy of the whole precursor, which is negative where it binds", "eV": {"r²SCAN+rVV10": -0.7, "HSE06-D3(BJ)": -0.75, "optB88-vdW": -0.9, "rev-vdW-DF2": -0.61, "ωB97M-V": -0.73}, "agreement": "The slab's 5 methods with dispersion agree on the sign, and span 0.29 eV, or 41% of r²SCAN+rVV10's value."}, "held_by": "no bond or hydrogen bond, going by distances", "shortest_distances_Å": {"its H to the face's Hf": 3.25}, "height_of_its_Ru_above_the_undisturbed_layer's_highest_heavy_atom_Å": 0.1, "bader_charge_of_the_bound_molecule_e": -0.02}, "reactions": [{"sort": "loss of its CO to the gas", "equation": "Ru(tmm)(CO)₃ → Ru(tmm)(CO)₂* + CO", "outcome": "DFT converged a saddle, which in the learned potential leads from the whole precursor to the products. On the way in between the inhibitors, the potential found no hump that lay above both its own top of the reaction and a level 1.1 eV under the gas.", "values": [{"quantity": "energy of the saddle, from the layer and the gas apart", "eV": {"r²SCAN+rVV10": 1.34, "HSE06-D3(BJ)": 1.28, "optB88-vdW": 1.13, "rev-vdW-DF2": 1.57, "ωB97M-V": 0.98}, "agreement": "The slab's 5 methods with dispersion agree on the sign, and span 0.59 eV, or 44% of r²SCAN+rVV10's value."}, {"quantity": "barrier, from the bound precursor to the saddle", "eV": {"r²SCAN+rVV10": 2.04, "HSE06-D3(BJ)": 2.04, "optB88-vdW": 2.03, "rev-vdW-DF2": 2.18, "ωB97M-V": 1.71}, "agreement": "The slab's 5 methods with dispersion span 0.47 eV, or 23% of r²SCAN+rVV10's value."}, {"quantity": "that top less the same reaction's on the clean face, each from its own reactants apart, in its own cell and at its own best site, which needn't be the same one", "eV": {"r²SCAN+rVV10": 0.63, "HSE06-D3(BJ)": 0.57, "optB88-vdW": 0.56, "rev-vdW-DF2": 0.68, "ωB97M-V": 0.27}, "agreement": "The slab's 5 methods with dispersion agree on the sign, and span 0.41 eV, or 65% of r²SCAN+rVV10's value."}, {"quantity": "reaction energy with all the products on the surface, from the layer and the gas apart", "eV": {"r²SCAN+rVV10": 1.11, "HSE06-D3(BJ)": 1.01, "optB88-vdW": 0.91, "rev-vdW-DF2": 1.28, "ωB97M-V": 0.77}, "agreement": "The slab's 5 methods with dispersion agree on the sign, and span 0.51 eV, or 46% of r²SCAN+rVV10's value."}, {"quantity": "reaction energy with its last product in the gas, from the layer and the gas apart", "eV": {"r²SCAN+rVV10": 1.24, "HSE06-D3(BJ)": 1.14, "optB88-vdW": 1.08, "rev-vdW-DF2": 1.41, "ωB97M-V": 0.9}, "agreement": "The slab's 5 methods with dispersion agree on the sign, and span 0.51 eV, or 41% of r²SCAN+rVV10's value."}], "states": [{"state": "the reaction's top", "energy_eV": 1.34, "lengths_Å": {"Ru146–O96": 2.6, "Ru146–C159": 3.45}, "height_of_its_Ru_above_the_undisturbed_layer's_highest_heavy_atom_Å": -2.0, "bonded_neighbours_Å": {"O96": "H97 0.98, Hf55 2.20, Hf79 2.30", "Ru146": "C157 1.87, C161 1.89, C148 2.06, C149 2.14, C147 2.24, C150 2.26", "C159": "O160 1.13"}, "bader_charges_e": {"O96": -1.29, "Ru146": 0.87, "C159": 1.19}, "gap_eV": {"r²SCAN+rVV10": 3.0, "HSE06-D3(BJ)": 4.11}, "dipole_e_Å": 0.55}, {"state": "the products on the surface", "energy_eV": 1.11, "lengths_Å": {"Ru146–O96": 2.28, "Ru146–C159": 5.69}, "height_of_its_Ru_above_the_undisturbed_layer's_highest_heavy_atom_Å": -2.1, "bonded_neighbours_Å": {"O96": "H97 0.98, Hf55 2.23, Hf79 2.27, Ru146 2.28", "Ru146": "C157 1.87, C161 1.88, C148 2.06, C149 2.16, C147 2.24, C150 2.25, O96 2.28", "C159": "O160 1.13"}, "bader_charges_e": {"O96": -1.3, "Ru146": 0.92, "C159": 1.2}, "gap_eV": {"r²SCAN+rVV10": 3.69, "HSE06-D3(BJ)": 4.8}, "dipole_e_Å": 0.5}, {"state": "the surface without what leaves", "energy_eV": 1.24, "lengths_Å": {"Ru146–O96": 2.27}, "height_of_its_Ru_above_the_undisturbed_layer's_highest_heavy_atom_Å": -2.1, "bonded_neighbours_Å": {"O96": "H97 0.98, Hf55 2.22, Hf79 2.27, Ru146 2.27", "Ru146": "C157 1.88, C161 1.88, C148 2.06, C149 2.16, C147 2.23, C150 2.24, O96 2.27"}, "bader_charges_e": {"O96": -1.3, "Ru146": 0.92}, "gap_eV": {"r²SCAN+rVV10": 3.82, "HSE06-D3(BJ)": 4.86}, "dipole_e_Å": 0.49}]}, {"sort": "addition of the face's O–H to its tmm ligand and its Ru", "equation": "O–H* + Ru(tmm)(CO)₃ → O–Ru(CO)₃(tmm·H)*, where the product has changes beyond this equation (1 C–O bond formed with the face's O)", "outcome": "DFT converged a saddle, which in the learned potential leads from the whole precursor to the products. On the way in between the inhibitors, the potential found no hump that lay above both its own top of the reaction and a level 1.1 eV under the gas.", "doubts": ["Some of these results are doubtful; see the notes after them."], "values": [{"quantity": "energy of the saddle, from the layer and the gas apart", "eV": {"r²SCAN+rVV10": 0.81, "HSE06-D3(BJ)": 1.01, "optB88-vdW": 0.54, "rev-vdW-DF2": 0.94, "ωB97M-V": 1.05}, "agreement": "The slab's 5 methods with dispersion agree on the sign, and span 0.51 eV, or 63% of r²SCAN+rVV10's value."}, {"quantity": "barrier, from the bound precursor to the saddle", "eV": {"r²SCAN+rVV10": 1.51, "HSE06-D3(BJ)": 1.76, "optB88-vdW": 1.44, "rev-vdW-DF2": 1.55, "ωB97M-V": 1.78}, "agreement": "The slab's 5 methods with dispersion span 0.34 eV, or 23% of r²SCAN+rVV10's value."}, {"quantity": "that top less the same reaction's on the clean face, each from its own reactants apart, in its own cell and at its own best site, which needn't be the same one", "eV": {"r²SCAN+rVV10": 0.51, "HSE06-D3(BJ)": 0.61, "optB88-vdW": 0.28, "rev-vdW-DF2": 0.41, "ωB97M-V": 0.49}, "agreement": "The slab's 5 methods with dispersion agree on the sign, and span 0.33 eV, or 65% of r²SCAN+rVV10's value."}, {"quantity": "reaction energy with all the products on the surface, from the layer and the gas apart", "eV": {"r²SCAN+rVV10": -0.9, "HSE06-D3(BJ)": -0.89, "optB88-vdW": -1.06, "rev-vdW-DF2": -0.69, "ωB97M-V": -0.79}, "agreement": "The slab's 5 methods with dispersion agree on the sign, and span 0.37 eV, or 41% of r²SCAN+rVV10's value."}], "states": [{"state": "the reaction's top", "energy_eV": 0.81, "lengths_Å": {"H97–C149": 1.35, "Ru146–O96": 2.09, "O96–H97": 1.26, "Ru146–C149": 3.23}, "height_of_its_Ru_above_the_undisturbed_layer's_highest_heavy_atom_Å": -1.6, "other_changes_among_the_surface's_own_bonds": "Hf79–O96 parted", "bonded_neighbours_Å": {"O96": "Hf55 2.05, Ru146 2.09", "H97": "C149 1.35", "Ru146": "C159 1.86, C157 1.91, C161 1.92, C150 2.26, C147 2.27, C148 2.40, O96 2.09", "C149": "H154 1.08, H153 1.08, H97 1.35, C148 1.42"}, "bader_charges_e": {"O96": -1.17, "H97": 0.42, "Ru146": 1.09, "C149": -0.15}, "gap_eV": {"r²SCAN+rVV10": 3.2, "HSE06-D3(BJ)": 4.06}, "dipole_e_Å": 0.64}, {"state": "the products on the surface", "energy_eV": -0.9, "lengths_Å": {"H97–C149": 1.09, "Ru146–O96": 2.28, "O96–H97": 2.72, "Ru146–C149": 3.14}, "height_of_its_Ru_above_the_undisturbed_layer's_highest_heavy_atom_Å": -1.2, "other_changes_among_the_surface's_own_bonds": "Hf79–O96 parted", "bonded_neighbours_Å": {"O96": "C157 1.30, Hf55 2.23, Ru146 2.28", "H97": "C149 1.09", "Ru146": "C159 1.82, C161 1.90, C157 1.99, C147 2.22, C148 2.23, C150 2.39, O96 2.28", "C149": "H97 1.09, H153 1.09, H154 1.10, C148 1.50"}, "bader_charges_e": {"O96": -1.25, "H97": 0.06, "Ru146": 0.9, "C149": 0.03}, "gap_eV": {"r²SCAN+rVV10": 2.86, "HSE06-D3(BJ)": 3.97}, "dipole_e_Å": 0.79}], "positions_Å": {"the reaction's top": "Hf55 4.24 4.68 17.04; O96 3.22 4.23 18.76; H97 4.05 4.00 19.68; Ru146 1.52 4.46 19.94; C147 2.27 2.89 21.39; C148 3.25 3.93 21.52; C149 4.53 3.81 20.92; C150 2.66 5.23 21.73; H151 1.52 2.79 22.16; H152 2.63 1.94 21.00; H153 5.23 4.61 21.13; H154 4.96 2.82 20.92; H155 3.32 6.08 21.63; H156 1.94 5.33 22.53; C157 0.86 3.39 18.50; O158 0.62 2.77 17.56; C159 0.07 4.57 21.11; O160 -0.75 4.69 21.91; C161 1.09 6.18 19.23; O162 0.74 7.24 18.96"}, "notes_on_the_results": {"doubts": ["Bonds that the equation doesn't show have changed in the products on the surface (O96–C157 formed), and its energy includes that."]}}, {"sort": "an attack at a lone pair of the inhibitor's O", "equation": "[C₅H₁₃O₂Si]* + Ru(tmm)(CO)₃ → [C₅H₁₃O₂Si]Ru(tmm)(CO)₂* + CO", "outcome": "DFT converged a saddle. On the way in between the inhibitors, the potential found no hump that lay above both its own top of the reaction and a level 1.1 eV under the gas.", "doubts": ["Some of these results are doubtful; see the notes after them."], "values": [{"quantity": "energy of the saddle, from the layer and the gas apart", "eV": {"r²SCAN+rVV10": 1.15, "HSE06-D3(BJ)": 1.14, "optB88-vdW": 0.92, "rev-vdW-DF2": 1.3, "ωB97M-V": 0.94}, "agreement": "The slab's 5 methods with dispersion agree on the sign, and span 0.38 eV, or 33% of r²SCAN+rVV10's value."}, {"quantity": "barrier, from the bound precursor to the saddle", "eV": {"r²SCAN+rVV10": 1.85, "HSE06-D3(BJ)": 1.9, "optB88-vdW": 1.83, "rev-vdW-DF2": 1.91, "ωB97M-V": 1.67}, "agreement": "The slab's 5 methods with dispersion span 0.24 eV, or 13% of r²SCAN+rVV10's value."}, {"quantity": "reaction energy with all the products on the surface, from the layer and the gas apart", "eV": {"r²SCAN+rVV10": 0.7, "HSE06-D3(BJ)": 0.62, "optB88-vdW": 0.49, "rev-vdW-DF2": 0.89, "ωB97M-V": 0.28}, "agreement": "The slab's 5 methods with dispersion agree on the sign, and span 0.61 eV, or 87% of r²SCAN+rVV10's value."}, {"quantity": "reaction energy with its last product in the gas, from the layer and the gas apart", "eV": {"r²SCAN+rVV10": 0.87, "HSE06-D3(BJ)": 0.81, "optB88-vdW": 0.71, "rev-vdW-DF2": 1.04, "ωB97M-V": 0.46}, "agreement": "The slab's 5 methods with dispersion agree on the sign, and span 0.58 eV, or 67% of r²SCAN+rVV10's value."}], "states": [{"state": "the reaction's top", "energy_eV": 1.15, "lengths_Å": {"Ru146–O116": 2.68, "Ru146–C157": 2.66}, "height_of_its_Ru_above_the_undisturbed_layer's_highest_heavy_atom_Å": -0.6, "bonded_neighbours_Å": {"O116": "C115 1.44, Si104 1.65", "Ru146": "C161 1.88, C159 1.89, C148 2.07, C150 2.13, C149 2.26, C147 2.30", "C157": "O158 1.14"}, "bader_charges_e": {"O116": -1.41, "Ru146": 0.89, "C157": 1.11}, "gap_eV": {"r²SCAN+rVV10": 2.66, "HSE06-D3(BJ)": 3.78}, "dipole_e_Å": 0.77}, {"state": "the products on the surface", "energy_eV": 0.7, "lengths_Å": {"Ru146–O116": 2.28, "Ru146–C157": 5.42}, "height_of_its_Ru_above_the_undisturbed_layer's_highest_heavy_atom_Å": -1.0, "bonded_neighbours_Å": {"O116": "C115 1.44, Si104 1.67, Ru146 2.28", "Ru146": "C161 1.88, C159 1.88, C148 2.06, C150 2.15, C147 2.26, C149 2.27, O116 2.28", "C157": "O158 1.13"}, "bader_charges_e": {"O116": -1.39, "Ru146": 0.91, "C157": 1.21}, "gap_eV": {"r²SCAN+rVV10": 3.41, "HSE06-D3(BJ)": 4.55}, "dipole_e_Å": 0.69}, {"state": "the surface without what leaves", "energy_eV": 0.87, "lengths_Å": {"Ru146–O116": 2.28}, "height_of_its_Ru_above_the_undisturbed_layer's_highest_heavy_atom_Å": -0.9, "bonded_neighbours_Å": {"O116": "C115 1.44, Si104 1.67, Ru146 2.28", "Ru146": "C161 1.88, C159 1.88, C148 2.06, C150 2.15, C147 2.26, C149 2.27, O116 2.28"}, "bader_charges_e": {"O116": -1.39, "Ru146": 0.9}, "gap_eV": {"r²SCAN+rVV10": 3.44, "HSE06-D3(BJ)": 4.58}, "dipole_e_Å": 0.68}], "notes_on_the_results": {"doubts": ["Its saddle wasn't followed down to the reactants and the products."]}}], "rates": {"celsius": [150, 250, 350], "gas_pressure_Pa": 10, "log10_collisions_with_a_site_per_second": [4.2, 4.2, 4.1], "the_whole_molecule": {"vibrations": "estimated", "entropy_of_adsorption_J_per_mol_K_at_250_C_and_1_bar": -184, "desorption": {"log10_prefactor_per_second_at_250_C": 17.6, "arrhenius_activation_energy_eV_at_250_C": {"r²SCAN+rVV10": 0.59, "rev-vdW-DF2": 0.49, "optB88-vdW": 0.79, "HSE06-D3(BJ)": 0.64, "ωB97M-V": 0.62}, "log10_rate_constant_per_second": {"r²SCAN+rVV10": [10.5, 11.9, 12.8], "rev-vdW-DF2": [11.7, 12.8, "at once"], "optB88-vdW": [8.1, 9.9, 11.1], "HSE06-D3(BJ)": [9.9, 11.4, 12.4], "ωB97M-V": [10.2, 11.6, 12.5], "spread": [3.6, 2.9, null]}}, "log10_share_of_sites_taken_if_it_did_not_react": {"r²SCAN+rVV10": [-6.3, -7.7, -8.7], "rev-vdW-DF2": [-7.4, -8.6, -9.4], "optB88-vdW": [-3.9, -5.8, -7.0], "HSE06-D3(BJ)": [-5.7, -7.2, -8.2], "ωB97M-V": [-6.0, -7.4, -8.4], "spread": [3.5, 2.8, 2.4]}}, "reactions": [{"equation": "Ru(tmm)(CO)₃ → Ru(tmm)(CO)₂* + CO", "vibrations": "estimated", "over_its_transition_state_from_the_bound_molecule": {"log10_prefactor_per_second_at_250_C": 12.5, "log10_rate_constant_per_second": {"r²SCAN+rVV10": [-11.4, -6.9, -3.8], "rev-vdW-DF2": [-13.1, -8.2, -4.9], "optB88-vdW": [-11.4, -6.8, -3.7], "HSE06-D3(BJ)": [-11.4, -6.9, -3.7], "ωB97M-V": [-7.6, -3.7, -1.1], "spread": [5.5, 4.5, 3.8]}}, "log10_rate_per_site_per_second_if_it_were_the_only_reaction": {"r²SCAN+rVV10": [-17.7, -14.6, -12.4], "rev-vdW-DF2": [-20.6, -16.9, -14.3], "optB88-vdW": [-15.3, -12.6, -10.7], "HSE06-D3(BJ)": [-17.1, -14.1, -12.0], "ωB97M-V": [-13.5, -11.2, -9.5], "spread": [7.1, 5.7, 4.8]}}, {"equation": "O–H* + Ru(tmm)(CO)₃ → O–Ru(CO)₃(tmm·H)*, where the product has changes beyond this equation (1 C–O bond formed with the face's O)", "vibrations": "calculated and estimated", "over_its_transition_state_from_the_bound_molecule": {"log10_prefactor_per_second_at_250_C": 11.9, "arrhenius_activation_energy_eV_at_250_C": {"r²SCAN+rVV10": 1.37, "rev-vdW-DF2": 1.41, "optB88-vdW": 1.3, "HSE06-D3(BJ)": 1.62, "ωB97M-V": 1.64}, "log10_rate_constant_per_second": {"r²SCAN+rVV10": [-4.4, -1.3, 0.8], "rev-vdW-DF2": [-4.9, -1.7, 0.5], "optB88-vdW": [-3.6, -0.6, 1.4], "HSE06-D3(BJ)": [-7.4, -3.7, -1.2], "ωB97M-V": [-7.6, -3.9, -1.3], "spread": [4.0, 3.3, 2.7]}}, "log10_reverse_rate_constant_per_second": {"r²SCAN+rVV10": [-6.2, -2.6, -0.2], "rev-vdW-DF2": [-5.3, -1.9, 0.4], "optB88-vdW": [-4.9, -1.6, 0.7], "HSE06-D3(BJ)": [-8.5, -4.5, -1.8], "ωB97M-V": [-7.8, -3.9, -1.3], "spread": [3.6, 2.9, 2.5]}, "log10_chance_that_a_colliding_molecule_reacts_before_it_leaves": {"r²SCAN+rVV10": [-14.9, -13.2, -12.2], "rev-vdW-DF2": [-16.6, -14.5, -13.6], "optB88-vdW": [-11.7, -10.6, -10.5], "HSE06-D3(BJ)": [-17.3, -15.1, -13.6], "ωB97M-V": [-17.8, -15.5, -13.9], "spread": [6.1, 4.9, 3.4]}, "log10_rate_per_site_per_second_if_it_were_the_only_reaction": {"r²SCAN+rVV10": [-10.7, -9.0, -8.0], "rev-vdW-DF2": [-12.4, -10.3, -9.5], "optB88-vdW": [-7.5, -6.4, -6.4], "HSE06-D3(BJ)": [-13.1, -10.9, -9.4], "ωB97M-V": [-13.6, -11.3, -9.8], "spread": [6.1, 4.9, 3.4]}}, {"equation": "[C₅H₁₃O₂Si]* + Ru(tmm)(CO)₃ → [C₅H₁₃O₂Si]Ru(tmm)(CO)₂* + CO, where the inhibitor's group is in square brackets", "vibrations": "estimated", "over_its_transition_state_from_the_bound_molecule": {"log10_prefactor_per_second_at_250_C": 13.0, "log10_rate_constant_per_second": {"r²SCAN+rVV10": [-8.8, -4.6, -1.8], "rev-vdW-DF2": [-9.4, -5.1, -2.2], "optB88-vdW": [-8.5, -4.4, -1.6], "HSE06-D3(BJ)": [-9.3, -5.1, -2.2], "ωB97M-V": [-6.6, -2.8, -0.3], "spread": [2.8, 2.3, 1.9]}}, "log10_rate_per_site_per_second_if_it_were_the_only_reaction": {"r²SCAN+rVV10": [-15.1, -12.4, -10.5], "rev-vdW-DF2": [-16.8, -13.8, -11.6], "optB88-vdW": [-12.4, -10.1, -8.6], "HSE06-D3(BJ)": [-15.0, -12.3, -10.4], "ωB97M-V": [-12.5, -10.3, -8.7], "spread": [4.4, 3.7, 3.0]}}]}}, "run_times": ["annealing of the layer with the learned potential PET-MAD and D3(BJ), 2 runs (145 to 165 atoms): 1,157 to 1,315 s each on 16 vCPUs (AMD EPYC).", "search for the precursor's poses on the layer with the learned potential PET-MAD and D3(BJ), 2 runs (162 to 182 atoms): 636 to 682 s each on 16 vCPUs (AMD EPYC).", "search for the precursor's reaction in the layer with the learned potential PET-MAD and D3(BJ), 7 runs (162 to 182 atoms): 2,271 to 3,075 s each on 16 vCPUs (AMD EPYC).", "r²SCAN+rVV10 relaxation of a molecule in the DFT code, with the learned potential PET-MAD choosing the steps, 2 runs (2 to 17 atoms): 14 to 42 s each on 8 vCPUs (AMD EPYC).", "r²SCAN+rVV10 single point of a molecule in the DFT code, with a search for lower electronic states, 2 runs (2 to 17 atoms): 18 to 45 s each on 8 vCPUs (AMD EPYC).", "r²SCAN+rVV10 relaxation, with the learned potential PET-MAD choosing the steps, 20 runs (145 to 182 atoms): 28 to 1,608 s each on 16 vCPUs (AMD EPYC, Intel Xeon).", "anneals by molecular dynamics, and relaxations with a learned potential, and not DFT, 7 runs (162 to 182 atoms): 64 to 254 s each on one shared H100.", "r²SCAN+rVV10 single point, with a search for lower electronic states, 18 runs (145 to 182 atoms): 105 to 1,463 s each on 16 vCPUs (AMD EPYC, Intel Xeon).", "r²SCAN+rVV10 held relaxation, with the learned potential PET-MAD choosing the steps, 2 runs (182 atoms): 356 to 1,476 s each on 16 vCPUs (Intel Xeon).", "r²SCAN+rVV10 search for a saddle in the DFT code, with the learned potential PET-MAD choosing the steps, 7 runs (162 to 182 atoms): 123 to 2,475 s each on 16 vCPUs (AMD EPYC, Intel Xeon).", "rev-vdW-DF2 single point, with a search for lower electronic states, 3 runs (145 to 182 atoms): 59 to 141 s each on 16 vCPUs (AMD EPYC, Intel Xeon).", "optB88-vdW single point, with a search for lower electronic states, 3 runs (145 to 182 atoms): 46 to 147 s each on 16 vCPUs (AMD EPYC, Intel Xeon).", "HSE06-D3(BJ) single point, with a search for lower electronic states, 2 runs (165 to 182 atoms): 535 to 1,834 s each on 16 vCPUs (AMD EPYC, Intel Xeon).", "ωB97M-V single point, with a search for lower electronic states (165 atoms): 1,956 s on 16 vCPUs (AMD EPYC).", "rev-vdW-DF2 single point of a molecule in the DFT code, with a search for lower electronic states, 2 runs (2 to 17 atoms): 12 to 36 s each on 8 vCPUs (AMD EPYC).", "optB88-vdW single point of a molecule in the DFT code, with a search for lower electronic states, 2 runs (2 to 17 atoms): 10 to 38 s each on 8 vCPUs (AMD EPYC).", "HSE06-D3(BJ) single point of a molecule in the DFT code, with a search for lower electronic states (17 atoms): 16 s on one H200.", "ωB97M-V single point of a molecule in the DFT code, with a search for lower electronic states (17 atoms): 24 s on one H200.", "HSE06-D3(BJ) single point of a molecule in the DFT code, with a search for lower electronic states (2 atoms): 11 s on 8 vCPUs (AMD EPYC).", "ωB97M-V single point of a molecule in the DFT code, with a search for lower electronic states (2 atoms): 28 s on 8 vCPUs (AMD EPYC).", "rev-vdW-DF2 single points on 6 structures in the DFT code, with a search for lower electronic states (182 atoms): 708 s on 16 vCPUs (Intel Xeon).", "optB88-vdW single points on 6 structures in the DFT code, with a search for lower electronic states (182 atoms): 690 s on 16 vCPUs (Intel Xeon).", "HSE06-D3(BJ) single points on 6 structures in the DFT code, with a search for lower electronic states (182 atoms): 4,145 s on 16 vCPUs (AMD EPYC).", "ωB97M-V single points on 6 structures in the DFT code, with a search for lower electronic states (182 atoms): 17,017 s on 16 vCPUs (AMD EPYC).", "HSE06-D3(BJ) single point, with a search for lower electronic states (145 atoms): 22 s on one H100.", "ωB97M-V single point, with a search for lower electronic states (145 atoms): 49 s on one H100.", "rev-vdW-DF2 single points on 9 structures in the DFT code, with a search for lower electronic states (162 atoms): 1,234 s on 16 vCPUs (Intel Xeon).", "optB88-vdW single points on 9 structures in the DFT code, with a search for lower electronic states (162 atoms): 903 s on 16 vCPUs (AMD EPYC).", "HSE06-D3(BJ) single points on 9 structures in the DFT code, with a search for lower electronic states (162 atoms): 4,499 s on 16 vCPUs (AMD EPYC).", "ωB97M-V single points on 9 structures in the DFT code, with a search for lower electronic states (162 atoms): 53,701 s on 16 vCPUs (Intel Xeon).", "r²SCAN+rVV10 force constants by finite differences in the DFT code, 3 runs (145 to 162 atoms): 315 to 2,024 s each on 16 vCPUs (AMD EPYC, Intel Xeon).", "r²SCAN+rVV10 force constants by finite differences in the DFT code (17 atoms): 810 s on 8 vCPUs (AMD EPYC).", "a run of the DFT code that needed more memory (182 atoms): 1,074 s on 16 vCPUs (Intel Xeon).", "ωB97M-V single point, with a search for lower electronic states (182 atoms): 3,674 s on 32 vCPUs (AMD EPYC)."]}